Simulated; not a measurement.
{"formula": "Sr2OBr2", "space_group": "Ibam", "property": "electric field gradients and quadrupole couplings", "method": {"name": "r²SCAN+rVV10", "program": "dft", "known_error": "In our tests on 74 crystals, 83 quadrupole couplings of various elements lay typically 10% from the measured ones, and within 25% four times in five, though small ones can be far off."}, "notes": ["The gradients are for atoms at rest. Vzz is the tensor's principal value of largest size. A coupling is the size of eQVzz/h, for the isotope's tabulated quadrupole moment Q (Stone, IAEA, INDC(NDS)-0833, 2021).", "The remaining notes are on the crystal's structure and ground state.", "The gap in r²SCAN+rVV10 is typically 20 to 30% too narrow, by our tests."], "structure": {"cell": {"a": 7.07, "b": 12.084, "c": 6.296}, "sites": [["Sr", "8j", 0.187, 0.0946, 0], ["O", "4a", 0, 0, 0.25], ["Br", "8j", 0.1401, 0.3511, 0]], "relaxed_in": "r²SCAN+rVV10", "starting_structure": "a calculated one, made by putting other elements into a structure from the Materials Project or the Crystallography Open Database and relaxing it with the learned potential PET-OMat"}, "values": {"sites": {"Sr": {"Vzz_1e21_V_per_m2": 9.83, "asymmetry": 0.6, "isotope": "87Sr", "quadrupole_coupling_size_MHz": 72.5, "highest_NQR_line_MHz": 11.7}, "O": {"Vzz_1e21_V_per_m2": -1.52, "asymmetry": 0.74, "isotope": "17O", "quadrupole_coupling_size_MHz": 0.94, "highest_NQR_line_MHz": 0.259}, "Br": {"Vzz_1e21_V_per_m2": 4.77, "asymmetry": 0.04, "Vzz_axis": "towards a neighbouring Sr", "isotope": "79Br", "quadrupole_coupling_size_MHz": 35.6, "highest_NQR_line_MHz": 17.8}}}, "ground_state": {"method": "r²SCAN+rVV10", "program": "dft", "energy_above_hull_meV_per_atom": 17, "magnetic_order": "none"}, "notes_on_the_results": {"notes": ["Among the atoms of Br, Vzz lies along 2 different directions.", "By Löwdin's projections, Br's p orbital along the axis of Vzz holds 1.79 electrons, and the two across it 1.82 each on average. These counts move charge from anions to cations, so they compare only between sites with like neighbours, and to about 0.03 electron. In our tests an imbalance of under 0.2 electron followed the gradient poorly."]}, "run_times": {"this_property": ["r²SCAN+rVV10 single point with electric field gradients (10 atoms, 147 k-points): 25 s on 4 vCPUs (Intel Xeon).", "r²SCAN+rVV10 single point (10 atoms, 147 k-points): 23 s on 4 vCPUs (Intel Xeon).", "Together these used 3.2 vCPU-minutes."]}}